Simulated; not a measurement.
{"formula": "La3Pt5Al6", "space_group": "Pmmn", "property": "orbital make-up of the electronic states", "method": {"name": "r²SCAN, with Löwdin's projections of the states", "program": "our DFT code", "known_error": "In our tests on 61 crystals, our DFT code and VASP agreed within 0.05 eV on a centre and 1 point on a share nine times in ten, but another choice of orbitals often changes a share by 10 to 60% of itself, and typically moves a centre by 0.1 eV, or by 0.3 for an early metal's d and 0.7 for a metal's p."}, "notes": ["Our DFT code projects the states on free atoms' orbitals, made orthogonal by Löwdin's method, and our own script averages over energy, so counts and shares are approximate.", "A shell's centre is the mean energy of the middle 80% of its filled states, over all its element's atoms, and its marks are the means around their 10% and 90% points. Its count includes its share of the bonds, so a formally empty shell has one too.", "Energies are from the Fermi level, and states are counted down to −12 eV, or −17 for La 5d and Al 3p. A shell may have gaps between its marks, so its centre is a mean and needn't be a level. Weight in a distant band can pull a mark far out, and the centre too.", "Densities of states are of both spins, and are converged to about 5%, except beside narrow peaks and in dips. Those at the Fermi level are averaged over about 0.1 eV, so beside a steep edge they take in its tail.", "The rest of the states lies in shells that aren't named, such as most elements' outer s, or in no orbital, as between the atoms. Most metals' empty p shells aren't projected on, so their neighbours' counts and shares take in part of that weight.", "The d shell of La is wide enough to take in part of the neighbours' states, so its weight in the filled states and at the Fermi level can be too high.", "The f shell of La is empty in the free atom, so its count is mixed in from other states, and its weight in the filled states and at the Fermi level depends much on the projection.", "These states are calculated without spin–orbit coupling, which would split Pt 5d."], "values": {"filled_shells": {"La 5d": {"electrons_per_atom": 2.3, "centre_eV": -2.88, "lower_mark_eV": -6.4, "upper_mark_eV": -0.3}, "La 4f": {"electrons_per_atom": 0.2, "centre_eV": -2.2, "lower_mark_eV": -4.8, "upper_mark_eV": -0.2}, "Pt 5d": {"electrons_per_atom": 9.0, "centre_eV": -3.76, "lower_mark_eV": -5.2, "upper_mark_eV": -2.4}, "Al 3p": {"electrons_per_atom": 2.1, "centre_eV": -3.39, "lower_mark_eV": -7.7, "upper_mark_eV": -0.4}}, "states_at_the_fermi_level_per_eV_per_atom": 0.53, "mean_states_per_eV_per_atom_in_ranges_from_the_fermi_level": {"−1.5 to 0 eV": 0.47, "−0.3 to 0 eV": 0.54, "0 to 0.3 eV": 0.47, "0 to 1.5 eV": 0.44}, "shares_at_the_fermi_level_percent": {"Al 3p": 39, "La 5d": 28, "Pt 5d": 15, "La 4f": 4, "the rest": 14}, "states_at_the_fermi_level_per_eV_per_atom_of_its_element": {"La 5d": 0.68, "La 4f": 0.094, "Pt 5d": 0.22, "Al 3p": 0.48}}, "structure": {"origin_choice": 2, "cell": {"a": 4.308, "b": 12.975, "c": 9.692}, "sites": [["La", "2a", 0.25, 0.25, 0.239], ["La", "4e", 0.25, 0.5524, 0.2538], ["Pt", "2a", 0.25, 0.25, 0.6961], ["Pt", "4e", 0.25, 0.1352, 0.9617], ["Pt", "4e", 0.25, 0.5937, 0.6264], ["Al", "2b", 0.25, 0.75, 0.0739], ["Al", "2b", 0.25, 0.75, 0.4619], ["Al", "4e", 0.25, 0.0988, 0.5174], ["Al", "4e", 0.25, 0.5669, 0.921]], "relaxed_in": "r²SCAN", "starting_structure": "a calculated one from the Alexandria database"}, "ground_state": {"method": "r²SCAN", "program": "our DFT code", "energy_above_hull_meV_per_atom": 61, "magnetic_order": "none"}, "notes_on_the_results": {"notes": ["Within 1.5 eV of the Fermi level the density of states, per eV and atom and averaged over about 0.1 eV, is highest (0.67) at +1.20 eV. Within 1.5 eV of the Fermi level it is lowest (0.27) at +0.90 eV."]}, "run_times": {"this_property": ["Our DFT code, r²SCAN single point with density of states (28 atoms, 96 k-points, 525-point k-mesh for the density of states): 2.4 min on 16 vCPUs (Intel Xeon)."]}}